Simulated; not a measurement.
{"formula": "La2Pd3Zn4Al", "space_group": "P-4m2", "property": "relaxed structure and formation energy", "method": {"name": "r²SCAN", "program": "dft", "known_error": "On alloys and other crystals with few anions or none in our tests, it missed measured formation enthalpies by 0.05 eV per atom and volumes by 1.5% on average. Its competing phases and elements may have used any of our builds. Put on one zero, their energies agreed within 0.13 meV per atom in nine of ten, but about one magnetic run in fifty ended in another state."}, "notes": ["A learned potential took the relaxation's first steps, and DFT finished it. No distortion of lower symmetry was looked for, except any that an order of spins or orbitals brings, so the crystal may be unstable against one.", "The hull is built from a list of measured and predicted phases of these elements, in the same method. Most of those were relaxed by a learned potential and then loosely by DFT, which in a few left the potential's cell as it was.", "In our tests the cohesive energies of 22 transition metals missed by 0.4 eV per atom on average, and a compound carries its elements' errors in proportion.", "The states at the Fermi level are averaged over about 0.1 eV.", "A label such as Pd1 counts that element's sites, in the structure's order.", "Our list of phases has no other structure of this formula, so none was compared."], "structure": {"cell": {"a": 4.153, "c": 11.263}, "sites": [["La", "2g", 0, 0.5, 0.2532], ["Pd", "1a", 0, 0, 0], ["Pd", "2g", 0, 0.5, 0.635], ["Zn", "1c", 0.5, 0.5, 0.5], ["Zn", "1d", 0, 0, 0.5], ["Zn", "2g", 0, 0.5, 0.8644], ["Al", "1b", 0.5, 0.5, 0]], "relaxed_in": "r²SCAN", "before_relaxation": {"source": "a calculated one from the Alexandria database", "space_group": "P-4m2", "cell": {"a": 4.068, "c": 11.919}, "sites": [["La", "2g", 0, 0.5, 0.2552], ["Pd", "1a", 0, 0, 0], ["Pd", "2g", 0, 0.5, 0.6428], ["Zn", "1c", 0.5, 0.5, 0.5], ["Zn", "1d", 0, 0, 0.5], ["Zn", "2g", 0, 0.5, 0.8625], ["Al", "1b", 0.5, 0.5, 0]]}}, "values": {"formation_energy_eV_per_atom": -0.622, "energy_above_hull_meV_per_atom": 58, "cohesive_energy_eV_per_atom": 3.59, "band_gap_eV": 0.0, "states_at_fermi_level_per_eV_per_atom": 0.52, "unenhanced_sommerfeld_coefficient_mJ_per_K2_per_mol_of_atoms": 1.22, "density_g_per_cm3": 7.57, "volume_Å3_per_atom": 19.43, "magnetic_order": "none", "dimensions_of_bonding": 3, "is_polar": false, "nearest_neighbours_Å": {"Pd–Zn": 2.57, "Zn–Al": 2.58, "La–Pd": 3.2}, "neighbours": {"La": "6 Pd (4 at 3.20 and 2 at 3.53 Å), 8 Zn (4 at 3.22 and 4 at 3.47 Å) and 2 Al at 3.53 Å", "Pd1": "4 Zn at 2.58 Å, 4 Al at 2.94 Å and 4 La at 3.53 Å [distorted cuboctahedron]", "Pd2": "5 Zn (4 at 2.57 and 1 at 2.58 Å) and 4 La at 3.20 Å", "Zn1 and Zn2": "4 Pd at 2.57 Å, 4 Zn at 2.94 Å and 4 La at 3.47 Å [distorted cuboctahedron]", "Zn3": "3 Pd at 2.58 Å, 2 Al at 2.58 Å and 4 La at 3.22 Å", "Al": "4 Zn at 2.58 Å, 4 Pd at 2.94 Å and 4 La at 3.53 Å [distorted cuboctahedron]"}, "lowest_mixture_of_other_formulas": [{"formula": "LaPdZn2", "space_group": "Cmcm", "share_of_atoms": 0.8, "formation_energy_eV_per_atom": -0.618, "structure_is_by_analogy": true}, {"formula": "PdAl", "space_group": "P2_13", "share_of_atoms": 0.2, "formation_energy_eV_per_atom": -0.926, "structure_is_from": "the Materials Project"}], "energy_above_that_mixture_meV_per_atom": 58}, "notes_on_the_results": {"notes": ["The formation energy is relative to double hcp La, fcc Pd (ferromagnetic in r²SCAN, unlike the real metal; the moments lower that metal by about 10 meV per Pd atom), hcp Zn and fcc Al.", "No lower state came from starting with parallel or opposed spins."]}, "run_times": {"relaxation_and_ground_state": ["The learned potential PET-MAD, first guess at the structure, which DFT may not use (10 atoms): 16 s on 4 vCPUs (AMD EPYC).", "r²SCAN single point, 9 runs (10 atoms): from 13 s (243 k-points, light settings) to 44 s (243 k-points, spin-polarised, light settings) on 4 vCPUs (AMD EPYC), summing to 3.6 min.", "r²SCAN single point, 4 runs (20 atoms, spin-polarised, light settings): from 19 s (98 k-points) to 39 s (108 k-points) on 16 vCPUs (AMD EPYC), summing to 1.8 min.", "r²SCAN relaxation (10 atoms, 196 k-points, 5 steps): 30 s on 4 vCPUs (AMD EPYC).", "r²SCAN relaxation (10 atoms, 432 k-points, 5 steps): 19 s on 16 vCPUs (AMD EPYC).", "r²SCAN single point with band energies (10 atoms, 256 k-points, bands at 121 k-points): 14 s on 16 vCPUs (AMD EPYC).", "Together these used 56 vCPU-minutes."]}}